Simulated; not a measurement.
{"formula": "Ag2WO4", "space_group": "Pnnm", "property": "effective masses", "method": {"name": "r²SCAN without spin–orbit coupling or phonons, as the bare bands' conductivity masses, averaged over each edge's carriers at 300 K", "program": "The DFT code and BoltzTraP2 26.3.1", "known_error": "We have no test on bands as narrow as its holes', whose masses depend strongly on the functional, and whose real carriers often hop as small polarons, while in our tests the electrons' masses of 12 semiconductors were 8% off HSE06's."}, "notes": ["A carrier's mass is the harmonic mean over directions.", "The distance to the next band is the least at one k-point, among the states within 0.1 eV of the edge.", "A density-of-states mass gives the effective density of states at 300 K, and can lie under the conductivity mass where a band isn't parabolic.", "Spin–orbit coupling on its heavy atoms can change the masses markedly.", "Values are capped at 50 mₑ. A heavier mass is only rough, and the interpolation's noise can make it far too light.", "Coordinates of k are in the reciprocal axes of the conventional cell.", "The remaining notes are on the crystal's structure and ground state.", "r²SCAN puts Cu's and Ag's filled d levels too high, so such a compound's gap is typically 0.8 to 1.5 eV too narrow, and can close."], "values": {"electron_mass_mₑ": 0.88, "electron_masses_by_direction_mₑ": {"along a": 0.33, "along b": 2.6, "along c": "over 50"}, "electron_density_of_states_mass_mₑ": 3.2, "effective_density_of_conduction_states_at_300_K_per_cm3": 1.5e+20, "conduction_bottom_at": "zone-boundary point k = (0, 0.5, 0)", "distance_to_the_next_conduction_band_eV": 0.0, "hole_mass_mₑ": 8.4, "hole_masses_by_direction_mₑ": {"along c": 6.9, "along a": 8.4, "along b": 11}, "hole_density_of_states_mass_mₑ": 7.3, "effective_density_of_valence_states_at_300_K_per_cm3": 5e+20, "valence_top_at": "near k = (0, 0.26, 0)", "distance_to_the_next_valence_band_eV": 0.0}, "structure": {"cell": {"a": 6.169, "b": 10.136, "c": 12.125}, "sites": [["Ag", "2a", 0, 0, 0], ["Ag", "2c", 0, 0.5, 0], ["Ag", "4e", 0, 0, 0.2818], ["Ag", "8h", 0.0117, 0.2456, 0.1491], ["W", "4f", 0, 0.5, 0.3558], ["W", "4g", 0.4858, 0.7262, 0], ["O", "4g", 0.2961, 0.3896, 0], ["O", "4g", 0.3391, 0.916, 0], ["O", "8h", 0.1655, 0.6535, 0.3896], ["O", "8h", 0.1823, 0.1748, 0.3867], ["O", "8h", 0.1857, 0.4228, 0.2637]], "relaxed_in": "r²SCAN", "starting_structure": "a calculated one from the Materials Project"}, "ground_state": {"method": "r²SCAN", "program": "dft", "energy_above_hull_meV_per_atom": 0, "magnetic_order": "none"}, "notes_on_the_results": {"notes": ["Electrons, whose edge lies at the zone-boundary point k = (0, 0.5, 0): 0.33 mₑ along a, 2.65 along b and 380 along c, with a harmonic mean of 0.88. Their density-of-states mass, with all bands and valleys, is 3.23 mₑ. Two bands meet at the edge, to within 5 meV.", "The remaining notes are on the crystal's structure and ground state.", "The crystal's relaxation began in space group Pnn2 with 56 atoms in the primitive cell, and ended within 0.03 Å of the higher symmetry of space group Pnnm."]}, "run_times": {"this_property": ["r²SCAN single point with band energies, 8 runs (56 atoms, 12 k-points): from 24 s (bands at 22 k-points) to 3.1 min (bands at 248 k-points) on 16 vCPUs (AMD EPYC), summing to 16 min.", "r²SCAN single point with band energies (56 atoms, 12 k-points, bands at 1 k-point): 38 s on 4 vCPUs (AMD EPYC).", "BoltzTraP2, band interpolation and Boltzmann transport (56 atoms, 12 bands, 572 irreducible k-points): 10 s on 4 vCPUs (AMD EPYC).", "Together these used 4.4 vCPU-hours."]}}